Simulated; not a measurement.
{"formula": "BaMgPd", "space_group": "P4/nmm", "property": "plasma frequency and Fermi velocity", "method": {"name": "r²SCAN", "program": "The DFT code and BoltzTraP2 26.3.1", "known_error": "In our tests on 28 metals, its plasma frequencies missed the measured ones by 13% in the median and were mostly too high, most of all in the magnets Fe and FeSn, at 1.7 and 2.6 times the measured."}, "notes": ["BoltzTraP2 interpolated the bands from 288 irreducible k-points. The sums over the Fermi surface are at 300 K, without spin–orbit coupling. The plasma frequency is Drude's, unscreened. All electrons are taken to have one mean free path λ, which isn't calculated. Correlations that make electrons heavier are left out."], "values": {"plasma_frequency_eV": 3.15, "rms_fermi_velocity_1e5_m_per_s": 6.17, "resistivity_times_mean_free_path_1e-16_ohm_m2": 32.6, "lowest_plasma_frequency_eV": 2.28, "highest_plasma_frequency_eV": 3.5, "resistivity_times_mean_free_path_along_best_axis_1e-16_ohm_m2": 27.7, "resistivity_times_mean_free_path_along_worst_axis_1e-16_ohm_m2": 50.6}, "structure": {"origin_choice": 2, "cell": {"a": 4.456, "c": 8.616}, "sites": [["Ba", "2c", 0.25, 0.25, 0.3313], ["Mg", "2a", 0.75, 0.25, 0], ["Pd", "2c", 0.25, 0.25, 0.8118]], "relaxed_in": "r²SCAN", "starting_structure": "a calculated one from the Open Quantum Materials Database"}, "ground_state": {"method": "r²SCAN", "program": "dft", "energy_above_hull_meV_per_atom": 6, "magnetic_order": "none"}, "notes_on_the_results": {"notes": ["The plasma frequency is 3.50 eV in the ab plane and 2.28 along c, with a root mean square of 3.15. On their own k-mesh, these sums have 0.28 states per eV and atom at the Fermi level.", "The resistivity times λ is 27.7 × 10⁻¹⁶ Ω m² in the ab plane and 50.6 along c, with a harmonic mean of 32.6."]}, "run_times": {"this_property": ["r²SCAN single point with band energies, 2 runs (6 atoms, 294 k-points): 10 s (bands at 56 k-points) and 23 s (bands at 126 k-points) on 4 vCPUs (AMD EPYC).", "r²SCAN single point with band energies, 3 runs (6 atoms, 294 k-points): from 11 s (bands at 288 k-points) to 18 s (bands at 320 k-points) on 16 vCPUs (AMD EPYC), summing to 43 s.", "BoltzTraP2, band interpolation and Boltzmann transport, 3 runs (6 atoms, 6 bands): from 4 s (288 irreducible k-points) to 6 s (126 irreducible k-points) on 4 vCPUs (Intel Xeon), summing to 15 s.", "Together these used 15 vCPU-minutes."]}}